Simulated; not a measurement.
{"reaction": "PbMe2 → PbMe + Me", "what": "Loss of Me from dimethyllead as a radical, in the gas", "ligands": {"Me": "methyl"}, "about": "Each species is calculated as one uncharged molecule in vacuum, in its lowest form found, whatever its form in a real solid, liquid or vapour. Molecules are chosen to fill series, and some have never been made.", "series": ["Loss of Me from MMe2 as a radical, in the gas", "Loss of X from PbX2 as a radical, in the gas", "Loss of Me from PbMeₙ as a radical, in the gas"], "method": {"program": "The DFT code, in Gaussian basis sets, with all electrons and scalar relativity (X2C).", "structures": "Shapes, conformers and spins were searched with the learned potential OrbMol-v2. The lowest few of each spin were then relaxed in PBE0-D3(BJ), which also gave the harmonic vibrations. That used x2c-TZVPPall on C and H, and the energies' basis on other atoms.", "energies": "Single points on those structures, each with a search for lower electronic states, in x2c-TZVPPall (quadruple zeta from K on) with added diffuse functions, and with no counterpoise correction. Open shells are unrestricted, and so is a singlet where that lowers it. Each species has the spin that is lowest in ωB97M-V, which is the main method. ωB97M(2) is a double hybrid.", "CCSD(T)": "On restricted Hartree–Fock orbitals, in x2c-TZVPPall, plus MP2's change on going to x2c-QZVPPall with added diffuse functions. Hf to Hg instead have cc-pwCVTZ-PP and cc-pwCVQZ-PP, with core potentials. The valence is correlated, with any shells just under it, and the rest is frozen. It isn't extrapolated to a complete basis.", "thermal_terms": "An ideal gas at 1 bar, of rigid rotors with PBE0-D3(BJ)'s unscaled harmonic vibrations. The entropy of modes under about 100 cm⁻¹ is damped by Grimme's formula. Only one conformer counts, so entropies and free energies of floppy molecules are rough. All the methods share these terms, and the spin–orbit shift.", "charges_and_bond_orders": "Intrinsic charges and spin populations come from the DFT code's own form of intrinsic atomic orbitals, and bond orders are Wiberg–Mayer indices in similar orbitals.", "spin_orbit_coupling": "Its shift is that of self-consistent two-component PBE0, in a triple-zeta basis with spin–orbit core potentials on heavy atoms. A light degenerate radical has its first-order lowering instead, and a free F, Cl or Br atom has its hydride's shift plus that lowering (an atom's from the DFT code's built-in PBE atom)."}, "check_against_measurements": "On 36 measured main-group bond enthalpies (nearly all to H, halogens or alkyls, and none of them to Ga or In), ωB97M-V is off by a mean of 10 kJ/mol (3.1%), and passes the marks that were set beforehand. Its changes between like molecules are 18% off, and 40 of the 40 clear ones have the right sign. The other methods' mean errors are PBE0-D3(BJ) 4.7% on 39, r²SCAN-D4 5.4% on 39, ωB97M(2) 3.3%, CCSD(T) 3.3% on 38. Cases that the two ωB97M functionals were probably fitted to don't count for those.", "check_of_the_search": "Of 139 random reactions that were searched again, with 2.5 times the effort and other random starts, 0 of 263 species and 2 of 32 saddles came out over 4 kJ/mol lower. The largest fall in a barrier was 41 kJ/mol (13%). The reaction enthalpies moved by a mean of 0.1 kJ/mol (0.04%). That leaves out 1 whose repeat hadn't ended.", "doubts": ["PbMe has a degenerate ground state, whose spin–orbit lowering (about 39 kJ/mol to first order) is treated only roughly, and may be missed in part or wholly. Every method shares that error."], "products_less_reactants": {"enthalpy_at_298_K_kJ_per_mol": {"ωB97M-V": 179.7, "PBE0-D3(BJ)": 175.8, "r²SCAN-D4": 162.2, "ωB97M(2)": 182.6, "CCSD(T)": 179.1}, "agreement": "The 5 values agree on its sign. They span 20 kJ/mol, or 11% of ωB97M-V's.", "its_parts_kJ_per_mol": {"ωB97M-V electronic energy": 230.2, "spin–orbit shift": -38.2, "PBE0-D3(BJ) zero-point energy": -15.5, "heating to 298 K": 3.3}, "PBE0-D3(BJ)_entropy_at_298_K_J_per_mol_K": 132, "ωB97M-V_Gibbs_energy_at_1_bar_kJ_per_mol": {"298 K": 140, "500 K": 112, "700 K": 83}, "D3(BJ)_dispersion's_part_of_PBE0's_value_kJ_per_mol": 6.0}, "the_broken_bond_in_PBE0-D3(BJ)": {"ligand": "Me", "distances_Å": {"Pb–C": 2.278}, "bond_order": 0.93, "relaxed_force_constant_N_per_m": 157, "ligand's_intrinsic_charge_e": -0.31, "ligand's_Bader_charge_e": -0.39, "electronic_energy_to_part_the_unrelaxed_fragments_kJ_per_mol": 258, "their_relaxation_afterwards_kJ_per_mol": {"the rest": 0, "the ligand": -32}}, "ceilings_on_the_rate": {"method": "A rough ceiling, as no path was searched: the equilibrium constant, times the rate at which the two products would rejoin if every collision of hard spheres 5 Å across did so, and at most kT/h. A barrier to rejoining, a change of spin or the need to line up makes the real rate lower, perhaps by powers of ten. It's the forward rate alone, in the high-pressure limit, so a small molecule at a reactor's pressure can be far slower, and a surface far faster. The rates aren't checked against measurements, and an error of 10 kJ/mol changes one 8-fold at 300 °C. The methods share their entropies, whose error can be tenfold too, and isn't in the spread.", "200 °C": {"log10_of_the_rate_per_s": {"ωB97M-V": -2.8, "PBE0-D3(BJ)": -2.3, "r²SCAN-D4": -0.8, "ωB97M(2)": -3.1, "CCSD(T)": -2.7}, "spread_across_methods_in_powers_of_ten": 2.3, "in_ωB97M-V": {"set_by": "the products' parting", "ΔH_kJ_per_mol": 179, "log10_of_the_prefactor_of_exp(−ΔH/RT)_per_s": 17.0}}, "300 °C": {"log10_of_the_rate_per_s": {"ωB97M-V": 0.7, "PBE0-D3(BJ)": 1.1, "r²SCAN-D4": 2.3, "ωB97M(2)": 0.5, "CCSD(T)": 0.8}, "spread_across_methods_in_powers_of_ten": 1.9, "in_ωB97M-V": {"set_by": "the products' parting", "ΔH_kJ_per_mol": 179, "log10_of_the_prefactor_of_exp(−ΔH/RT)_per_s": 17.0}}, "400 °C": {"log10_of_the_rate_per_s": {"ωB97M-V": 3.2, "PBE0-D3(BJ)": 3.5, "r²SCAN-D4": 4.5, "ωB97M(2)": 3.0, "CCSD(T)": 3.2}, "spread_across_methods_in_powers_of_ten": 1.6, "in_ωB97M-V": {"set_by": "the products' parting", "ΔH_kJ_per_mol": 178, "log10_of_the_prefactor_of_exp(−ΔH/RT)_per_s": 17.0}}}, "species": [{"species": "PbMe2", "name": "dimethyllead", "formula": "C2H6Pb", "spin": "singlet", "spins_tried": ["singlet", "triplet"], "starts_relaxed": {"by the learned potential": 22, "by DFT, until clearly higher": 2}, "in_PBE0-D3(BJ)": {"bonds_to_the_centre": [{"ligand": "Me", "count": 2, "distances_Å": {"Pb–C": 2.278}, "bond_order": 0.93, "relaxed_force_constant_N_per_m": 157, "ligand's_intrinsic_charge_e": -0.31}], "angles_degrees": {"C–Pb–C": [91]}, "centre's_charge_e": {"intrinsic": 0.62, "Bader": 0.79}, "dipole_moment_D": 0.6, "highest_filled_level_eV": -6.0, "orbital_gap_eV": 3.75, "zero_point_energy_kJ_per_mol": 181.2, "entropy_at_298_K_J_per_mol_K": 335, "strongest_harmonic_infrared_bands_[cm⁻¹,km/mol]": [[437, 56], [447, 40], [3036, 36], [3123, 41], [3153, 29]], "atoms_Å": "Pb 0.000 0.000 0.000; C 1.479 0.624 -1.617; H 1.060 0.548 -2.620; H 2.365 -0.012 -1.543; H 1.794 1.654 -1.430; C 1.516 0.454 1.639; H 1.116 0.280 2.637; H 2.400 -0.172 1.488; H 1.829 1.497 1.548"}}, {"species": "PbMe", "name": "methyllead", "formula": "CH3Pb", "spin": "doublet", "⟨S²⟩_in_ωB97M-V": 0.753, "spins_tried": ["doublet", "quartet"], "starts_relaxed": {"by the learned potential": 34, "by DFT, until clearly higher": 6}, "in_PBE0-D3(BJ)": {"bonds_to_the_centre": [{"ligand": "Me", "count": 1, "distances_Å": {"Pb–C": 2.281}, "bond_order": 0.96, "relaxed_force_constant_N_per_m": 154, "ligand's_intrinsic_charge_e": -0.29}], "centre's_charge_e": {"intrinsic": 0.29, "Bader": 0.39}, "centre's_intrinsic_spin_population": 1.01, "dipole_moment_D": 0.21, "highest_filled_level_eV": -4.4, "orbital_gap_eV": 1.77, "zero_point_energy_kJ_per_mol": 87.6, "entropy_at_298_K_J_per_mol_K": 272, "strongest_harmonic_infrared_bands_[cm⁻¹,km/mol]": [[438, 46], [556, 5], [1439, 9], [3033, 15], [3121, 17]], "atoms_Å": "Pb 0.000 0.000 0.000; C -0.380 1.142 -1.938; H -1.464 1.147 -2.094; H 0.085 0.651 -2.793; H -0.040 2.176 -1.869"}}, {"species": "Me", "name": "methyl radical", "formula": "CH3", "smiles": "[CH3]", "spin": "doublet", "⟨S²⟩_in_ωB97M-V": 0.753}], "run_times": ["search over shapes, conformers and spins, with the learned potential OrbMol-v2, 3 runs (4 to 9 atoms): 14 to 36 s each on 4 vCPUs (AMD EPYC).", "PBE0-D3(BJ) relaxations and vibrations, in the DFT code, 3 runs (4 to 9 atoms): 14 to 366 s each on 4 vCPUs (AMD EPYC, Intel Xeon).", "single points in four functionals, with PBE0's charges and bond orders, in the DFT code, 3 runs (4 to 9 atoms): 15 to 150 s each on 4 vCPUs (AMD EPYC).", "PBE0 single points without and with spin–orbit coupling, in the DFT code, 3 runs (4 to 9 atoms): 3 to 21 s each on 4 vCPUs (AMD EPYC).", "CCSD(T) in a triple-zeta basis, and MP2 in a quadruple-zeta one, in the DFT code (9 atoms): 21 s on 16 vCPUs (AMD EPYC).", "CCSD(T) in a triple-zeta basis, and MP2 in a quadruple-zeta one, in the DFT code (5 atoms): 56 s on 8 vCPUs (AMD EPYC).", "CCSD(T) in a triple-zeta basis, and MP2 in a quadruple-zeta one, in the DFT code (4 atoms): 4 s on 4 vCPUs (AMD EPYC).", "PBE0-D3(BJ) single points of the two unrelaxed fragments, in the DFT code (5 atoms): 15 s on 4 vCPUs (AMD EPYC)."]}